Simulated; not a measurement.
{"formula": "Ti6P2N", "space_group": "C2/m", "property": "plasma frequency and Fermi velocity", "method": {"name": "r²SCAN", "program": "The DFT code and BoltzTraP2 26.3.1", "known_error": "In our tests on 28 metals, its plasma frequencies missed the measured ones by 13% in the median and were mostly too high, most of all in the magnets Fe and FeSn, at 1.7 and 2.6 times the measured."}, "notes": ["BoltzTraP2 interpolated the bands from 1226 irreducible k-points. The sums over the Fermi surface are at 300 K, without spin–orbit coupling. The plasma frequency is Drude's, unscreened. All electrons are taken to have one mean free path λ, which isn't calculated. Correlations that make electrons heavier are left out."], "structure": {"cell": {"a": 9.879, "b": 3.254, "c": 7.742, "beta": 90.41}, "sites": [["Ti", "4i", 0.0564, 0, 0.744], ["Ti", "4i", 0.3604, 0, 0.5518], ["Ti", "4i", 0.3662, 0, 0.9535], ["P", "4i", 0.248, 0, 0.2513], ["N", "2a", 0, 0, 0]], "relaxed_in": "r²SCAN", "starting_structure": "a calculated one, made by putting other elements into a structure from the Materials Project or the Crystallography Open Database and relaxing it with the learned potential PET-OMat"}, "values": {"plasma_frequency_eV": 2.84, "rms_fermi_velocity_1e5_m_per_s": 2.47, "resistivity_times_mean_free_path_1e-16_ohm_m2": 16.0, "lowest_plasma_frequency_eV": 1.82, "highest_plasma_frequency_eV": 3.5, "resistivity_times_mean_free_path_along_best_axis_1e-16_ohm_m2": 10.6, "resistivity_times_mean_free_path_along_worst_axis_1e-16_ohm_m2": 36.7}, "ground_state": {"method": "r²SCAN", "program": "dft", "energy_above_hull_meV_per_atom": 23, "magnetic_order": "none"}, "notes_on_the_results": {"notes": ["The plasma frequency is 3.50 eV along b, 2.94 at 3° from c and 1.82 at 3° from the normal to the bc plane, with a root mean square of 2.84. On their own k-mesh, these sums have 0.70 states per eV and atom at the Fermi level.", "The resistivity times λ is 10.6 × 10⁻¹⁶ Ω m² along b, 15.2 at 2° from c and 36.7 at 2° from the normal to the bc plane, with a harmonic mean of 16.0."]}, "run_times": {"this_property": ["r²SCAN single point with band energies, 5 runs (9 atoms, 400 k-points): from 10 s (bands at 157 k-points) to 20 s (bands at 1,226 k-points) on 16 vCPUs (AMD EPYC), summing to 70 s.", "BoltzTraP2, band interpolation and Boltzmann transport, 3 runs (9 atoms, 6 bands): from 3 s (157 irreducible k-points) to 8 s (1,226 irreducible k-points) on 4 vCPUs (AMD EPYC), summing to 15 s.", "Together these used 20 vCPU-minutes."]}}